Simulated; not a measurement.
{"material": "amorphous Y₂Zr₂O₇ on GaN", "family": "amorphous insulators on GaN and silicon carbide", "design": {"channel": "GaN", "host": "Y", "guest": "Zr", "share": 0.5, "nitrogen": 0}, "what": "one periodic stack of partly crystallised Y₂Zr₂O₇ and GaN(0001), with two interfaces", "formula": "Ga120Y18Zr18H18N120O72", "method": "Quenched from the melt with the learned potential PET-MAD, and partly relaxed in r²SCAN with the channel's inner planes held. The barriers use this stack's line-up, HSE06 edges for the channel, and dielectric-dependent PBE0 edges for the vibrating glass. The channel is two mirrored halves, whose backs are capped with hydrogen and face each other across a gap.", "check_against_measurements": {"summary": "Barriers for holes were compared with 18 photoemission values from three groups, mostly of simple oxides on GaN. A change of insulator within one group's values was 0.63 eV off, against 1.03 eV for predicting no change, but among the metal oxides alone it was hardly better than predicting no change. Barriers for electrons failed the same check (1.6 eV off, no better than no change), and oxynitrides, the interface's own dipole and the other properties are unchecked.", "properties": {"barrier for holes": {"bar": "missed, with an error in a change of 0.63 eV, where 0.5 was allowed and predicting no change gives 1.03", "least_change_taken_as_resolved": "0.65 eV"}}, "failed": {"barrier for electrons": "an error in a change of 1.63 eV, against a bar of 0.50 and 1.60 for predicting no change"}}, "known_limit": "Against 12 measured cases on GaN and SiC, ten of this method's conduction edges were within about 0.8 eV, as often high as low. MgO's was about 3 eV too low, and that of an oxide of Al and Ti 1.5 eV too high. So a change in the barrier for electrons between insulators was no better than predicting none.", "caveats": ["By our own rule, a cell is partly crystallised if its cations' strongest Bragg peak is over half a perfect crystal's. Glassy ones have 0.15 to 0.4 of it, and some lie between.", "The hybrid's gaps of these glasses can miss those of real films by about 2 eV either way. Silica's is 9.9 eV against a measured 8.9 (Afanas'ev and Stesmans, 2000), and MgO's barriers on GaN are 2.3 eV for holes and 0.1 for electrons, against a measured 1.2 and 2.8 (Supardan and colleagues, 2019)."], "against_photoemission": "This very pair wasn't compared. In the check's ZrO₂ on GaN, the insulator's conduction edge over the channel's valence edge is 0.32 eV below one group's measured value, and the barrier for holes is 0.75 eV above one group's measured value. This design may miss by another amount.", "quench_ps": 13.8, "partly_crystallised": true, "strongest_bragg_peak_of_the_cations": 0.599, "barriers_ev": {"electrons": 1.389, "holes": 1.181}, "r2scan_gap_at_one_k_point_ev": 2.107, "largest_force_left_ev_angstrom": 0.041, "structure_from_learned_potential": {"lattice_angstrom": [[9.567, 5.524, 0.0], [-9.567, 5.524, 0.0], [0.0, 0.0, 45.077]], "sites_fractional": [["Ga", 0.9954, 0.4962, 0.6224], ["Ga", 0.1609, 0.8294, 0.6215], ["Ga", 0.9926, 0.0017, 0.6238], ["Ga", 0.1587, 0.3278, 0.6211], ["Ga", 0.3259, 0.6587, 0.6242], ["Ga", 0.3293, 0.1654, 0.6228], ["Ga", 0.4941, 0.4955, 0.6244], ["Ga", 0.6644, 0.8271, 0.623], ["Ga", 0.495, 0.9963, 0.6147], ["Ga", 0.6581, 0.3297, 0.6222], ["Ga", 0.8284, 0.6579, 0.6231], ["Ga", 0.8277, 0.1651, 0.62], ["N", 0.1635, 0.6634, 0.6083], ["N", 0.3285, 0.9978, 0.6076], ["N", 0.1618, 0.1621, 0.6081], ["N", 0.3295, 0.4962, 0.6086], ["N", 0.4947, 0.8274, 0.6096], ["N", 0.4938, 0.3314, 0.6082], ["N", 0.6615, 0.659, 0.6084], ["N", 0.8261, 0.9959, 0.6079], ["N", 0.6598, 0.1646, 0.607], ["N", 0.8281, 0.4931, 0.6077], ["N", 0.9926, 0.8318, 0.6095], ["N", 0.9952, 0.3318, 0.607], ["Ga", 0.1664, 0.6658, 0.5651], ["Ga", 0.3312, 0.0001, 0.5639], ["Ga", 0.1658, 0.1659, 0.565], ["Ga", 0.3336, 0.4994, 0.5653], ["Ga", 0.4995, 0.8304, 0.5646], ["Ga", 0.4992, 0.3338, 0.5651], ["Ga", 0.6659, 0.6646, 0.5653], ["Ga", 0.8329, 0.9989, 0.5648], ["Ga", 0.6675, 0.1684, 0.5636], ["Ga", 0.8331, 0.4995, 0.5649], ["Ga", 0.9981, 0.8331, 0.5656], ["Ga", 0.0002, 0.3341, 0.5643], ["N", 0.0, 0.5, 0.5506], ["N", 0.1667, 0.8333, 0.5506], ["N", 0.0, 0.0, 0.5506], ["N", 0.1667, 0.3333, 0.5506], ["N", 0.3333, 0.6667, 0.5506], ["N", 0.3333, 0.1667, 0.5506], ["N", 0.5, 0.5, 0.5506], ["N", 0.6667, 0.8333, 0.5506], ["N", 0.5, 0.0, 0.5506], ["N", 0.6667, 0.3333, 0.5506], ["N", 0.8333, 0.6667, 0.5506], ["N", 0.8333, 0.1667, 0.5506], ["Ga", 0.0, 0.5, 0.5072], ["Ga", 0.1667, 0.8333, 0.5072], ["Ga", 0.0, 0.0, 0.5072], ["Ga", 0.1667, 0.3333, 0.5072], ["Ga", 0.3333, 0.6667, 0.5072], ["Ga", 0.3333, 0.1667, 0.5072], ["Ga", 0.5, 0.5, 0.5072], ["Ga", 0.6667, 0.8333, 0.5072], ["Ga", 0.5, 0.0, 0.5072], ["Ga", 0.6667, 0.3333, 0.5072], ["Ga", 0.8333, 0.6667, 0.5072], ["Ga", 0.8333, 0.1667, 0.5072], ["N", 0.1667, 0.6667, 0.493], ["N", 0.3333, 1.0, 0.493], ["N", 0.1667, 0.1667, 0.493], ["N", 0.3333, 0.5, 0.493], ["N", 0.5, 0.8333, 0.493], ["N", 0.5, 0.3333, 0.493], ["N", 0.6667, 0.6667, 0.493], ["N", 0.8333, 1.0, 0.493], ["N", 0.6667, 0.1667, 0.493], ["N", 0.8333, 0.5, 0.493], ["N", 0.0, 0.8333, 0.493], ["N", 1.0, 0.3333, 0.493], ["Ga", 0.1667, 0.6667, 0.4496], ["Ga", 0.3333, 1.0, 0.4496], ["Ga", 0.1667, 0.1667, 0.4496], ["Ga", 0.3333, 0.5, 0.4496], ["Ga", 0.5, 0.8333, 0.4496], ["Ga", 0.5, 0.3333, 0.4496], ["Ga", 0.6667, 0.6667, 0.4496], ["Ga", 0.8333, 1.0, 0.4496], ["Ga", 0.6667, 0.1667, 0.4496], ["Ga", 0.8333, 0.5, 0.4496], ["Ga", 0.0, 0.8333, 0.4496], ["Ga", 1.0, 0.3333, 0.4496], ["N", 0.0, 0.5, 0.4354], ["N", 0.1667, 0.8333, 0.4354], ["N", 0.0, 0.0, 0.4354], ["N", 0.1667, 0.3333, 0.4354], ["N", 0.3333, 0.6667, 0.4354], ["N", 0.3333, 0.1667, 0.4354], ["N", 0.5, 0.5, 0.4354], ["N", 0.6667, 0.8333, 0.4354], ["N", 0.5, 0.0, 0.4354], ["N", 0.6667, 0.3333, 0.4354], ["N", 0.8333, 0.6667, 0.4354], ["N", 0.8333, 0.1667, 0.4354], ["Ga", 0.0, 0.5, 0.392], ["Ga", 0.1667, 0.8333, 0.392], ["Ga", 0.0, 0.0, 0.392], ["Ga", 0.1667, 0.3333, 0.392], ["Ga", 0.3333, 0.6667, 0.392], ["Ga", 0.3333, 0.1667, 0.392], ["Ga", 0.5, 0.5, 0.392], ["Ga", 0.6667, 0.8333, 0.392], ["Ga", 0.5, 0.0, 0.392], ["Ga", 0.6667, 0.3333, 0.392], ["Ga", 0.8333, 0.6667, 0.392], ["Ga", 0.8333, 0.1667, 0.392], ["N", 0.1667, 0.6667, 0.3778], ["N", 0.3333, 1.0, 0.3778], ["N", 0.1667, 0.1667, 0.3778], ["N", 0.3333, 0.5, 0.3778], ["N", 0.5, 0.8333, 0.3778], ["N", 0.5, 0.3333, 0.3778], ["N", 0.6667, 0.6667, 0.3778], ["N", 0.8333, 1.0, 0.3778], ["N", 0.6667, 0.1667, 0.3778], ["N", 0.8333, 0.5, 0.3778], ["N", 0.0, 0.8333, 0.3778], ["N", 1.0, 0.3333, 0.3778], ["H", 0.3333, 1.0, 0.3551], ["H", 0.1667, 0.1667, 0.3551], ["H", 0.3333, 0.5, 0.3551], ["H", 0.5, 0.8333, 0.3551], ["H", 0.6667, 0.6667, 0.3551], ["H", 0.6667, 0.1667, 0.3551], ["H", 0.8333, 0.5, 0.3551], ["H", 0.0, 0.8333, 0.3551], ["H", 1.0, 0.3333, 0.3551], ["Ga", 0.0044, 0.5047, 0.9998], ["Ga", 0.1742, 0.838, 0.997], ["Ga", 0.0109, 0.0111, 0.9974], ["Ga", 0.1718, 0.3413, 0.9995], ["Ga", 0.3424, 0.6746, 0.9999], ["Ga", 0.3378, 0.171, 0.001], ["Ga", 0.5026, 0.5016, 1.0], ["Ga", 0.6729, 0.8444, 0.002], ["Ga", 0.5044, 0.0046, 0.9998], ["Ga", 0.6699, 0.3367, 0.0], ["Ga", 0.8381, 0.6699, 0.0014], ["Ga", 0.8386, 0.1766, 0.9989], ["N", 0.1719, 0.6709, 0.0134], ["N", 0.3369, 0.0028, 0.0138], ["N", 0.1731, 0.1749, 0.0142], ["N", 0.3388, 0.5064, 0.0142], ["N", 0.5052, 0.8405, 0.0148], ["N", 0.5051, 0.3374, 0.0146], ["N", 0.671, 0.6737, 0.014], ["N", 0.8424, 0.0102, 0.0132], ["N", 0.6703, 0.1701, 0.0142], ["N", 0.8367, 0.5022, 0.0143], ["N", 0.0066, 0.8409, 0.0126], ["N", 0.0045, 0.3389, 0.0141], ["Ga", 0.1673, 0.6675, 0.0569], ["Ga", 0.3334, 0.9997, 0.0572], ["Ga", 0.1672, 0.1676, 0.0573], ["Ga", 0.3339, 0.5007, 0.0574], ["Ga", 0.5002, 0.8342, 0.0579], ["Ga", 0.5008, 0.3338, 0.0577], ["Ga", 0.667, 0.6673, 0.0576], ["Ga", 0.8357, 0.0023, 0.057], ["Ga", 0.6672, 0.1668, 0.0574], ["Ga", 0.8338, 0.4998, 0.0576], ["Ga", 0.002, 0.8354, 0.0566], ["Ga", 0.0007, 0.334, 0.0573], ["N", 0.0, 0.5, 0.0718], ["N", 0.1667, 0.8333, 0.0718], ["N", 0.0, 0.0, 0.0718], ["N", 0.1667, 0.3333, 0.0718], ["N", 0.3333, 0.6667, 0.0718], ["N", 0.3333, 0.1667, 0.0718], ["N", 0.5, 0.5, 0.0718], ["N", 0.6667, 0.8333, 0.0718], ["N", 0.5, 0.0, 0.0718], ["N", 0.6667, 0.3333, 0.0718], ["N", 0.8333, 0.6667, 0.0718], ["N", 0.8333, 0.1667, 0.0718], ["Ga", 0.0, 0.5, 0.1152], ["Ga", 0.1667, 0.8333, 0.1152], ["Ga", 0.0, 0.0, 0.1152], ["Ga", 0.1667, 0.3333, 0.1152], ["Ga", 0.3333, 0.6667, 0.1152], ["Ga", 0.3333, 0.1667, 0.1152], ["Ga", 0.5, 0.5, 0.1152], ["Ga", 0.6667, 0.8333, 0.1152], ["Ga", 0.5, 0.0, 0.1152], ["Ga", 0.6667, 0.3333, 0.1152], ["Ga", 0.8333, 0.6667, 0.1152], ["Ga", 0.8333, 0.1667, 0.1152], ["N", 0.1667, 0.6667, 0.1294], ["N", 0.3333, 1.0, 0.1294], ["N", 0.1667, 0.1667, 0.1294], ["N", 0.3333, 0.5, 0.1294], ["N", 0.5, 0.8333, 0.1294], ["N", 0.5, 0.3333, 0.1294], ["N", 0.6667, 0.6667, 0.1294], ["N", 0.8333, 1.0, 0.1294], ["N", 0.6667, 0.1667, 0.1294], ["N", 0.8333, 0.5, 0.1294], ["N", 0.0, 0.8333, 0.1294], ["N", 1.0, 0.3333, 0.1294], ["Ga", 0.1667, 0.6667, 0.1729], ["Ga", 0.3333, 1.0, 0.1729], ["Ga", 0.1667, 0.1667, 0.1729], ["Ga", 0.3333, 0.5, 0.1729], ["Ga", 0.5, 0.8333, 0.1729], ["Ga", 0.5, 0.3333, 0.1729], ["Ga", 0.6667, 0.6667, 0.1729], ["Ga", 0.8333, 1.0, 0.1729], ["Ga", 0.6667, 0.1667, 0.1729], ["Ga", 0.8333, 0.5, 0.1729], ["Ga", 0.0, 0.8333, 0.1729], ["Ga", 1.0, 0.3333, 0.1729], ["N", 0.0, 0.5, 0.1871], ["N", 0.1667, 0.8333, 0.1871], ["N", 0.0, 0.0, 0.1871], ["N", 0.1667, 0.3333, 0.1871], ["N", 0.3333, 0.6667, 0.1871], ["N", 0.3333, 0.1667, 0.1871], ["N", 0.5, 0.5, 0.1871], ["N", 0.6667, 0.8333, 0.1871], ["N", 0.5, 0.0, 0.1871], ["N", 0.6667, 0.3333, 0.1871], ["N", 0.8333, 0.6667, 0.1871], ["N", 0.8333, 0.1667, 0.1871], ["Ga", 0.0, 0.5, 0.2305], ["Ga", 0.1667, 0.8333, 0.2305], ["Ga", 0.0, 0.0, 0.2305], ["Ga", 0.1667, 0.3333, 0.2305], ["Ga", 0.3333, 0.6667, 0.2305], ["Ga", 0.3333, 0.1667, 0.2305], ["Ga", 0.5, 0.5, 0.2305], ["Ga", 0.6667, 0.8333, 0.2305], ["Ga", 0.5, 0.0, 0.2305], ["Ga", 0.6667, 0.3333, 0.2305], ["Ga", 0.8333, 0.6667, 0.2305], ["Ga", 0.8333, 0.1667, 0.2305], ["N", 0.1667, 0.6667, 0.2447], ["N", 0.3333, 1.0, 0.2447], ["N", 0.1667, 0.1667, 0.2447], ["N", 0.3333, 0.5, 0.2447], ["N", 0.5, 0.8333, 0.2447], ["N", 0.5, 0.3333, 0.2447], ["N", 0.6667, 0.6667, 0.2447], ["N", 0.8333, 1.0, 0.2447], ["N", 0.6667, 0.1667, 0.2447], ["N", 0.8333, 0.5, 0.2447], ["N", 0.0, 0.8333, 0.2447], ["N", 1.0, 0.3333, 0.2447], ["H", 0.3333, 1.0, 0.2673], ["H", 0.1667, 0.1667, 0.2673], ["H", 0.3333, 0.5, 0.2673], ["H", 0.5, 0.8333, 0.2673], ["H", 0.6667, 0.6667, 0.2673], ["H", 0.6667, 0.1667, 0.2673], ["H", 0.8333, 0.5, 0.2673], ["H", 0.0, 0.8333, 0.2673], ["H", 1.0, 0.3333, 0.2673], ["O", 0.6666, 0.3157, 0.9586], ["O", 0.8492, 0.8245, 0.9149], ["O", 0.0097, 0.0454, 0.7585], ["Y", 0.9237, 0.0806, 0.8034], ["Zr", 0.6921, 0.6724, 0.6889], ["Zr", 0.0262, 0.4037, 0.7431], ["O", 0.21, 0.9021, 0.7905], ["O", 0.378, 0.7132, 0.7913], ["Y", 0.2929, 0.8732, 0.8703], ["Y", 0.6779, 0.1186, 0.873], ["Zr", 0.8113, 0.4315, 0.6893], ["O", 0.8539, 0.2909, 0.713], ["O", 0.6754, 0.8574, 0.9597], ["O", 0.1562, 0.7002, 0.8397], ["O", 0.617, 0.6955, 0.7305], ["O", 0.5384, 0.6882, 0.9124], ["O", 0.6549, 0.2836, 0.9031], ["O", 0.3808, 0.3981, 0.7216], ["O", 0.3889, 0.2251, 0.9025], ["Zr", 0.188, 0.578, 0.8133], ["Y", 0.4272, 0.5989, 0.8728], ["O", 0.1676, 0.8349, 0.6616], ["O", 0.2729, 0.1345, 0.718], ["Y", 0.8073, 0.3321, 0.8068], ["Y", 0.0707, 0.3023, 0.8662], ["Y", 0.1558, 0.6754, 0.6926], ["O", 0.8156, 0.1746, 0.6597], ["O", 0.5203, 0.5101, 0.9596], ["O", 0.1514, 0.8271, 0.7225], ["O", 0.8436, 0.2006, 0.9576], ["O", 0.8828, 0.2456, 0.8982], ["O", 0.7115, 0.887, 0.7837], ["Zr", 0.5216, 0.3055, 0.8672], ["Zr", 0.2054, 0.2167, 0.7484], ["Y", 0.1215, 0.9606, 0.6912], ["O", 0.5558, 0.1761, 0.7147], ["O", 0.8099, 0.6168, 0.6634], ["O", 0.8885, 0.2411, 0.7706], ["Zr", 0.2839, 0.4555, 0.6882], ["Y", 0.8636, 0.0454, 0.9298], ["O", 0.5065, 0.0074, 0.958], ["O", 0.0329, 0.0516, 0.9572], ["O", 0.1762, 0.8287, 0.9566], ["O", 0.9673, 0.547, 0.7239], ["O", 0.6924, 0.3161, 0.7654], ["Zr", 0.9176, 0.1426, 0.69], ["O", 0.9943, 0.4204, 0.8361], ["O", 0.6715, 0.9624, 0.9034], ["O", 0.9993, 0.5032, 0.9581], ["Zr", 0.6784, 0.1511, 0.7426], ["O", 0.3652, 0.6977, 0.9589], ["O", 0.3393, 0.2067, 0.7785], ["O", 0.2685, 0.4867, 0.838], ["O", 0.461, 0.0106, 0.9013], ["Zr", 0.9426, 0.8924, 0.8746], ["O", 0.8135, 0.5407, 0.809], ["Y", 0.7202, 0.6871, 0.8214], ["O", 0.4759, 0.4833, 0.6668], ["O", 0.5298, 0.5274, 0.7877], ["O", 0.3858, 0.1821, 0.836], ["Zr", 0.667, 0.6846, 0.9422], ["Zr", 0.4933, 0.8545, 0.9272], ["O", 0.8251, 0.6552, 0.9603], ["O", 0.5095, 0.4668, 0.8523], ["Y", 0.2154, 0.2246, 0.9301], ["O", 0.3489, 0.177, 0.9599], ["O", 0.6384, 0.3183, 0.663], ["O", 0.8147, 0.6794, 0.8633], ["Zr", 0.8379, 0.3529, 0.9307], ["Zr", 0.8082, 0.8745, 0.7447], ["O", 0.6651, 0.7956, 0.6624], ["O", 0.9901, 0.0332, 0.6646], ["O", 0.6679, 0.4736, 0.7115], ["O", 0.233, 0.5549, 0.7219], ["Y", 0.3341, 0.3452, 0.8148], ["O", 0.5679, 0.7603, 0.8393], ["O", 0.2352, 0.4149, 0.899], ["O", 0.449, 0.9679, 0.834], ["O", 0.2209, 0.3912, 0.7729], ["O", 0.1832, 0.3654, 0.9588], ["O", 0.5348, 0.0293, 0.7759], ["O", 0.3079, 0.6307, 0.6649], ["Y", 0.0004, 0.7312, 0.9306], ["O", 0.3313, 0.1596, 0.6632], ["O", 0.1373, 0.3222, 0.6617], ["O", 0.9595, 0.5359, 0.904], ["Y", 0.936, 0.5776, 0.8568], ["O", 0.8792, 0.8291, 0.7071], ["Zr", 0.3831, 0.0608, 0.7983], ["Y", 0.4145, 0.5894, 0.7567], ["Y", 0.1969, 0.5403, 0.9332], ["O", 0.3273, 0.7258, 0.8975], ["O", 0.0299, 0.0986, 0.893], ["Y", 0.0497, 0.7379, 0.763], ["O", 0.0899, 0.2777, 0.7176], ["O", 0.986, 0.5057, 0.6635], ["O", 0.1105, 0.2079, 0.828], ["O", 0.0887, 0.8422, 0.884], ["O", 0.7469, 0.0897, 0.8272], ["O", 0.7715, 0.0255, 0.7223], ["O", 0.6801, 0.2986, 0.8467], ["Y", 0.6839, 0.5069, 0.7617], ["Zr", 0.5619, 0.8935, 0.8102], ["O", 0.0606, 0.5425, 0.7777], ["Zr", 0.4926, 0.1652, 0.9343], ["Zr", 0.464, 0.2772, 0.696], ["O", 0.8458, 0.7307, 0.7672], ["O", 0.8918, 0.9067, 0.8324]]}, "structure_after_r2scan": {"lattice_angstrom": [[9.567, 5.524, 0.0], [-9.567, 5.524, 0.0], [0.0, 0.0, 45.077]], "sites_fractional": [["Ga", 0.9963, 0.4962, 0.6227], ["Ga", 0.1625, 0.8293, 0.6219], ["Ga", 0.9939, 0.0011, 0.6242], ["Ga", 0.1594, 0.3273, 0.6216], ["Ga", 0.3268, 0.658, 0.6244], ["Ga", 0.3304, 0.165, 0.6229], ["Ga", 0.4949, 0.4948, 0.6247], ["Ga", 0.6654, 0.8266, 0.6238], ["Ga", 0.4961, 0.9964, 0.6154], ["Ga", 0.6593, 0.3294, 0.6225], ["Ga", 0.8294, 0.6576, 0.6234], ["Ga", 0.8285, 0.1642, 0.6205], ["N", 0.1644, 0.663, 0.6084], ["N", 0.3296, 0.9976, 0.6077], ["N", 0.1627, 0.162, 0.6083], ["N", 0.3302, 0.4954, 0.6088], ["N", 0.4959, 0.8272, 0.6098], ["N", 0.4952, 0.3313, 0.6083], ["N", 0.6624, 0.6587, 0.6087], ["N", 0.8272, 0.9953, 0.6082], ["N", 0.6611, 0.1645, 0.6072], ["N", 0.8292, 0.493, 0.6079], ["N", 0.994, 0.8315, 0.6098], ["N", 0.996, 0.3313, 0.6074], ["Ga", 0.1664, 0.6657, 0.5652], ["Ga", 0.3314, 0.0002, 0.5641], ["Ga", 0.1659, 0.1659, 0.5652], ["Ga", 0.3336, 0.4992, 0.5655], ["Ga", 0.4996, 0.8304, 0.5649], ["Ga", 0.4995, 0.334, 0.5652], ["Ga", 0.666, 0.6646, 0.5656], ["Ga", 0.833, 0.9989, 0.5651], ["Ga", 0.6675, 0.1684, 0.5638], ["Ga", 0.8331, 0.4995, 0.565], ["Ga", 0.9982, 0.8332, 0.5658], ["Ga", 0.0003, 0.3341, 0.5646], ["N", 0.0, 0.5, 0.5506], ["N", 0.1667, 0.8333, 0.5506], ["N", 0.0, 0.0, 0.5506], ["N", 0.1667, 0.3333, 0.5506], ["N", 0.3333, 0.6667, 0.5506], ["N", 0.3333, 0.1667, 0.5506], ["N", 0.5, 0.5, 0.5506], ["N", 0.6667, 0.8333, 0.5506], ["N", 0.5, 0.0, 0.5506], ["N", 0.6667, 0.3333, 0.5506], ["N", 0.8333, 0.6667, 0.5506], ["N", 0.8333, 0.1667, 0.5506], ["Ga", 0.0, 0.5, 0.5072], ["Ga", 0.1667, 0.8333, 0.5072], ["Ga", 0.0, 0.0, 0.5072], ["Ga", 0.1667, 0.3333, 0.5072], ["Ga", 0.3333, 0.6667, 0.5072], ["Ga", 0.3333, 0.1667, 0.5072], ["Ga", 0.5, 0.5, 0.5072], ["Ga", 0.6667, 0.8333, 0.5072], ["Ga", 0.5, 0.0, 0.5072], ["Ga", 0.6667, 0.3333, 0.5072], ["Ga", 0.8333, 0.6667, 0.5072], ["Ga", 0.8333, 0.1667, 0.5072], ["N", 0.1667, 0.6667, 0.493], ["N", 0.3333, 1.0, 0.493], ["N", 0.1667, 0.1667, 0.493], ["N", 0.3333, 0.5, 0.493], ["N", 0.5, 0.8333, 0.493], ["N", 0.5, 0.3333, 0.493], ["N", 0.6667, 0.6667, 0.493], ["N", 0.8333, 1.0, 0.493], ["N", 0.6667, 0.1667, 0.493], ["N", 0.8333, 0.5, 0.493], ["N", 0.0, 0.8333, 0.493], ["N", 1.0, 0.3333, 0.493], ["Ga", 0.1667, 0.6667, 0.4496], ["Ga", 0.3333, 1.0, 0.4496], ["Ga", 0.1667, 0.1667, 0.4496], ["Ga", 0.3333, 0.5, 0.4496], ["Ga", 0.5, 0.8333, 0.4496], ["Ga", 0.5, 0.3333, 0.4496], ["Ga", 0.6667, 0.6667, 0.4496], ["Ga", 0.8333, 1.0, 0.4496], ["Ga", 0.6667, 0.1667, 0.4496], ["Ga", 0.8333, 0.5, 0.4496], ["Ga", 0.0, 0.8333, 0.4496], ["Ga", 1.0, 0.3333, 0.4496], ["N", 0.0, 0.5, 0.4354], ["N", 0.1667, 0.8333, 0.4354], ["N", 0.0, 0.0, 0.4354], ["N", 0.1667, 0.3333, 0.4354], ["N", 0.3333, 0.6667, 0.4354], ["N", 0.3333, 0.1667, 0.4354], ["N", 0.5, 0.5, 0.4354], ["N", 0.6667, 0.8333, 0.4354], ["N", 0.5, 0.0, 0.4354], ["N", 0.6667, 0.3333, 0.4354], ["N", 0.8333, 0.6667, 0.4354], ["N", 0.8333, 0.1667, 0.4354], ["Ga", 0.0, 0.5, 0.392], ["Ga", 0.1667, 0.8333, 0.392], ["Ga", 0.0, 0.0, 0.392], ["Ga", 0.1667, 0.3333, 0.392], ["Ga", 0.3333, 0.6667, 0.392], ["Ga", 0.3333, 0.1667, 0.392], ["Ga", 0.5, 0.5, 0.392], ["Ga", 0.6667, 0.8333, 0.392], ["Ga", 0.5, 0.0, 0.392], ["Ga", 0.6667, 0.3333, 0.392], ["Ga", 0.8333, 0.6667, 0.392], ["Ga", 0.8333, 0.1667, 0.392], ["N", 0.1667, 0.6667, 0.3778], ["N", 0.3333, 1.0, 0.3778], ["N", 0.1667, 0.1667, 0.3778], ["N", 0.3333, 0.5, 0.3778], ["N", 0.5, 0.8333, 0.3778], ["N", 0.5, 0.3333, 0.3778], ["N", 0.6667, 0.6667, 0.3778], ["N", 0.8333, 1.0, 0.3778], ["N", 0.6667, 0.1667, 0.3778], ["N", 0.8333, 0.5, 0.3778], ["N", 0.0, 0.8333, 0.3778], ["N", 1.0, 0.3333, 0.3778], ["H", 0.3333, 1.0, 0.3551], ["H", 0.1667, 0.1667, 0.3551], ["H", 0.3333, 0.5, 0.3551], ["H", 0.5, 0.8333, 0.3551], ["H", 0.6667, 0.6667, 0.3551], ["H", 0.6667, 0.1667, 0.3551], ["H", 0.8333, 0.5, 0.3551], ["H", 0.0, 0.8333, 0.3551], ["H", 1.0, 0.3333, 0.3551], ["Ga", 0.0038, 0.5029, 0.9998], ["Ga", 0.172, 0.836, 0.9977], ["Ga", 0.0096, 0.0096, 0.9977], ["Ga", 0.1714, 0.3395, 0.9997], ["Ga", 0.3409, 0.6732, 0.0001], ["Ga", 0.3369, 0.1693, 0.0012], ["Ga", 0.5023, 0.5007, 0.0001], ["Ga", 0.6719, 0.8426, 0.0021], ["Ga", 0.5034, 0.0029, 0.0002], ["Ga", 0.6689, 0.335, 0.0002], ["Ga", 0.8377, 0.6691, 0.0014], ["Ga", 0.8377, 0.1747, 0.9992], ["N", 0.1709, 0.6692, 0.0137], ["N", 0.3362, 0.0014, 0.014], ["N", 0.1726, 0.1734, 0.0143], ["N", 0.3385, 0.5054, 0.0143], ["N", 0.5044, 0.839, 0.0149], ["N", 0.5045, 0.3361, 0.0146], ["N", 0.6706, 0.6725, 0.0143], ["N", 0.8412, 0.0086, 0.0134], ["N", 0.6696, 0.1688, 0.0144], ["N", 0.8362, 0.501, 0.0142], ["N", 0.0054, 0.8398, 0.0131], ["N", 0.0041, 0.3374, 0.0143], ["Ga", 0.1671, 0.6672, 0.057], ["Ga", 0.3333, 0.9996, 0.0573], ["Ga", 0.1671, 0.1676, 0.0573], ["Ga", 0.3338, 0.5006, 0.0573], ["Ga", 0.5001, 0.834, 0.0579], ["Ga", 0.5007, 0.3337, 0.0577], ["Ga", 0.6669, 0.6671, 0.0576], ["Ga", 0.8355, 0.002, 0.0571], ["Ga", 0.6671, 0.1667, 0.0574], ["Ga", 0.8337, 0.4997, 0.0576], ["Ga", 0.0016, 0.8352, 0.0567], ["Ga", 0.0006, 0.3338, 0.0573], ["N", 0.0, 0.5, 0.0718], ["N", 0.1667, 0.8333, 0.0718], ["N", 0.0, 0.0, 0.0718], ["N", 0.1667, 0.3333, 0.0718], ["N", 0.3333, 0.6667, 0.0718], ["N", 0.3333, 0.1667, 0.0718], ["N", 0.5, 0.5, 0.0718], ["N", 0.6667, 0.8333, 0.0718], ["N", 0.5, 0.0, 0.0718], ["N", 0.6667, 0.3333, 0.0718], ["N", 0.8333, 0.6667, 0.0718], ["N", 0.8333, 0.1667, 0.0718], ["Ga", 0.0, 0.5, 0.1152], ["Ga", 0.1667, 0.8333, 0.1152], ["Ga", 0.0, 0.0, 0.1152], ["Ga", 0.1667, 0.3333, 0.1152], ["Ga", 0.3333, 0.6667, 0.1152], ["Ga", 0.3333, 0.1667, 0.1152], ["Ga", 0.5, 0.5, 0.1152], ["Ga", 0.6667, 0.8333, 0.1152], ["Ga", 0.5, 0.0, 0.1152], ["Ga", 0.6667, 0.3333, 0.1152], ["Ga", 0.8333, 0.6667, 0.1152], ["Ga", 0.8333, 0.1667, 0.1152], ["N", 0.1667, 0.6667, 0.1294], ["N", 0.3333, 1.0, 0.1294], ["N", 0.1667, 0.1667, 0.1294], ["N", 0.3333, 0.5, 0.1294], ["N", 0.5, 0.8333, 0.1294], ["N", 0.5, 0.3333, 0.1294], ["N", 0.6667, 0.6667, 0.1294], ["N", 0.8333, 1.0, 0.1294], ["N", 0.6667, 0.1667, 0.1294], ["N", 0.8333, 0.5, 0.1294], ["N", 0.0, 0.8333, 0.1294], ["N", 1.0, 0.3333, 0.1294], ["Ga", 0.1667, 0.6667, 0.1729], ["Ga", 0.3333, 1.0, 0.1729], ["Ga", 0.1667, 0.1667, 0.1729], ["Ga", 0.3333, 0.5, 0.1729], ["Ga", 0.5, 0.8333, 0.1729], ["Ga", 0.5, 0.3333, 0.1729], ["Ga", 0.6667, 0.6667, 0.1729], ["Ga", 0.8333, 1.0, 0.1729], ["Ga", 0.6667, 0.1667, 0.1729], ["Ga", 0.8333, 0.5, 0.1729], ["Ga", 0.0, 0.8333, 0.1729], ["Ga", 1.0, 0.3333, 0.1729], ["N", 0.0, 0.5, 0.1871], ["N", 0.1667, 0.8333, 0.1871], ["N", 0.0, 0.0, 0.1871], ["N", 0.1667, 0.3333, 0.1871], ["N", 0.3333, 0.6667, 0.1871], ["N", 0.3333, 0.1667, 0.1871], ["N", 0.5, 0.5, 0.1871], ["N", 0.6667, 0.8333, 0.1871], ["N", 0.5, 0.0, 0.1871], ["N", 0.6667, 0.3333, 0.1871], ["N", 0.8333, 0.6667, 0.1871], ["N", 0.8333, 0.1667, 0.1871], ["Ga", 0.0, 0.5, 0.2305], ["Ga", 0.1667, 0.8333, 0.2305], ["Ga", 0.0, 0.0, 0.2305], ["Ga", 0.1667, 0.3333, 0.2305], ["Ga", 0.3333, 0.6667, 0.2305], ["Ga", 0.3333, 0.1667, 0.2305], ["Ga", 0.5, 0.5, 0.2305], ["Ga", 0.6667, 0.8333, 0.2305], ["Ga", 0.5, 0.0, 0.2305], ["Ga", 0.6667, 0.3333, 0.2305], ["Ga", 0.8333, 0.6667, 0.2305], ["Ga", 0.8333, 0.1667, 0.2305], ["N", 0.1667, 0.6667, 0.2447], ["N", 0.3333, 1.0, 0.2447], ["N", 0.1667, 0.1667, 0.2447], ["N", 0.3333, 0.5, 0.2447], ["N", 0.5, 0.8333, 0.2447], ["N", 0.5, 0.3333, 0.2447], ["N", 0.6667, 0.6667, 0.2447], ["N", 0.8333, 1.0, 0.2447], ["N", 0.6667, 0.1667, 0.2447], ["N", 0.8333, 0.5, 0.2447], ["N", 0.0, 0.8333, 0.2447], ["N", 1.0, 0.3333, 0.2447], ["H", 0.3333, 1.0, 0.2673], ["H", 0.1667, 0.1667, 0.2673], ["H", 0.3333, 0.5, 0.2673], ["H", 0.5, 0.8333, 0.2673], ["H", 0.6667, 0.6667, 0.2673], ["H", 0.6667, 0.1667, 0.2673], ["H", 0.8333, 0.5, 0.2673], ["H", 0.0, 0.8333, 0.2673], ["H", 1.0, 0.3333, 0.2673], ["O", 0.6644, 0.3112, 0.959], ["O", 0.8461, 0.8203, 0.9141], ["O", 0.0137, 0.044, 0.7589], ["Y", 0.9271, 0.0801, 0.8037], ["Zr", 0.6948, 0.6716, 0.6896], ["Zr", 0.0272, 0.4022, 0.7433], ["O", 0.2122, 0.8939, 0.7924], ["O", 0.38, 0.7097, 0.7922], ["Y", 0.2882, 0.8638, 0.8703], ["Y", 0.6739, 0.1116, 0.8732], ["Zr", 0.8157, 0.4336, 0.6896], ["O", 0.8554, 0.29, 0.7129], ["O", 0.6744, 0.8536, 0.96], ["O", 0.1457, 0.6848, 0.8414], ["O", 0.6202, 0.6953, 0.7308], ["O", 0.5336, 0.6842, 0.9129], ["O", 0.6511, 0.273, 0.904], ["O", 0.383, 0.3993, 0.7222], ["O", 0.3901, 0.2233, 0.9028], ["Zr", 0.1839, 0.5712, 0.8138], ["Y", 0.4258, 0.5949, 0.873], ["O", 0.1722, 0.8351, 0.6619], ["O", 0.2769, 0.1363, 0.718], ["Y", 0.7991, 0.316, 0.8065], ["Y", 0.07, 0.2956, 0.8663], ["Y", 0.1612, 0.6763, 0.6929], ["O", 0.8158, 0.1703, 0.6602], ["O", 0.5226, 0.5099, 0.96], ["O", 0.1599, 0.8292, 0.723], ["O", 0.8412, 0.1951, 0.958], ["O", 0.8816, 0.2402, 0.8984], ["O", 0.714, 0.8846, 0.7842], ["Zr", 0.524, 0.3025, 0.8681], ["Zr", 0.2085, 0.2167, 0.7487], ["Y", 0.1265, 0.9605, 0.6916], ["O", 0.5542, 0.1718, 0.7144], ["O", 0.8135, 0.618, 0.6637], ["O", 0.893, 0.2389, 0.7705], ["Zr", 0.286, 0.4541, 0.6886], ["Y", 0.8622, 0.0419, 0.9295], ["O", 0.5041, 0.0023, 0.9585], ["O", 0.0296, 0.0481, 0.9576], ["O", 0.1691, 0.8242, 0.9576], ["O", 0.9701, 0.5483, 0.7238], ["O", 0.6982, 0.3144, 0.7641], ["Zr", 0.9214, 0.1416, 0.6901], ["O", 0.9925, 0.407, 0.8338], ["O", 0.6686, 0.959, 0.9039], ["O", 0.9988, 0.4973, 0.9583], ["Zr", 0.6802, 0.1478, 0.7416], ["O", 0.361, 0.6939, 0.9592], ["O", 0.3382, 0.2003, 0.7791], ["O", 0.2675, 0.4818, 0.8384], ["O", 0.4551, 0.0021, 0.9018], ["Zr", 0.947, 0.8911, 0.8747], ["O", 0.8057, 0.5285, 0.808], ["Y", 0.7258, 0.6878, 0.8212], ["O", 0.477, 0.4809, 0.6671], ["O", 0.5318, 0.5244, 0.7882], ["O", 0.3968, 0.1814, 0.8358], ["Zr", 0.667, 0.6831, 0.9418], ["Zr", 0.4893, 0.8494, 0.9273], ["O", 0.8267, 0.6576, 0.9605], ["O", 0.5089, 0.4625, 0.8539], ["Y", 0.2135, 0.219, 0.9299], ["O", 0.3466, 0.1724, 0.9603], ["O", 0.6426, 0.3194, 0.6632], ["O", 0.8228, 0.6772, 0.8627], ["Zr", 0.8355, 0.3468, 0.9311], ["Zr", 0.8115, 0.8731, 0.7454], ["O", 0.6657, 0.7944, 0.6632], ["O", 0.9916, 0.03, 0.6651], ["O", 0.6695, 0.4727, 0.7117], ["O", 0.2362, 0.5536, 0.7221], ["Y", 0.3374, 0.343, 0.8154], ["O", 0.5708, 0.7575, 0.8399], ["O", 0.2332, 0.4087, 0.8992], ["O", 0.4531, 0.9646, 0.8348], ["O", 0.2245, 0.3887, 0.7736], ["O", 0.1837, 0.3609, 0.9591], ["O", 0.5418, 0.0325, 0.7767], ["O", 0.3094, 0.6285, 0.665], ["Y", 0.9998, 0.7282, 0.9301], ["O", 0.3335, 0.1591, 0.6632], ["O", 0.1382, 0.3195, 0.6622], ["O", 0.9523, 0.5289, 0.9042], ["Y", 0.9168, 0.5496, 0.8563], ["O", 0.8824, 0.8262, 0.708], ["Zr", 0.3853, 0.0569, 0.7985], ["Y", 0.4171, 0.5869, 0.7572], ["Y", 0.1954, 0.5339, 0.9331], ["O", 0.323, 0.7186, 0.8978], ["O", 0.0293, 0.0954, 0.8935], ["Y", 0.0533, 0.7373, 0.763], ["O", 0.0917, 0.2763, 0.7182], ["O", 0.9893, 0.5056, 0.6637], ["O", 0.1149, 0.202, 0.8286], ["O", 0.0991, 0.8543, 0.8865], ["O", 0.7493, 0.0897, 0.8276], ["O", 0.776, 0.0248, 0.7226], ["O", 0.6984, 0.3126, 0.8493], ["Y", 0.6881, 0.5044, 0.7626], ["Zr", 0.5612, 0.8867, 0.8104], ["O", 0.0666, 0.5446, 0.7769], ["Zr", 0.4894, 0.1584, 0.9347], ["Zr", 0.4673, 0.2777, 0.6958], ["O", 0.849, 0.7305, 0.7685], ["O", 0.893, 0.9066, 0.8328]]}, "definitions": "The barrier for holes is the channel's valence edge less the insulator's, and that for electrons is the insulator's conduction edge less the channel's. By our own rule, the glass's valence edge passes over one filled level for every 20 anions, which in oxides usually puts it 0.2 to 0.7 eV under the highest, and with nitrogen can put it further. Its conduction edge passes over up to as many empty levels that are spread over fewer than ten atoms.", "run_times": ["r²SCAN and HSE06 on the channel's crystal (4 atoms): 11 s on 16 vCPUs (Intel Xeon).", "melt, quench and vibrations of the glass with PET-MAD, 6 runs (99 atoms): 1,968 to 2,516 s each on 4 vCPUs (AMD EPYC).", "r²SCAN relaxation of the glass in the DFT code, 6 runs (99 atoms): 97 to 996 s each on 16 vCPUs (AMD EPYC, Intel Xeon).", "levels of the glass in the DFT code, once with HSE06 and twice with dielectric-dependent PBE0, 6 runs (99 atoms): 216 to 471 s each on 16 vCPUs (AMD EPYC, Intel Xeon).", "melt and quench of the insulator on the channel with PET-MAD, 10 runs (276 atoms): 703 to 1,451 s each on 16 vCPUs (AMD EPYC, Intel Xeon).", "r²SCAN relaxation of the stack in the DFT code, 10 runs (366 atoms): 342 to 934 s each on 16 vCPUs (AMD EPYC, Intel Xeon)."]}